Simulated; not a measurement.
{"formula": "La2HfO5", "space_group": "C2/c", "property": "relaxed structure and formation energy", "method": {"name": "r²SCAN", "program": "dft", "known_error": "On oxides and halides in our tests, it missed measured formation enthalpies by 0.07 eV per atom and volumes by 1% on average. Its competing phases and elements may have used any of our builds. Put on one zero, their energies agreed within 0.13 meV per atom in nine of ten, but about one magnetic run in fifty ended in another state."}, "notes": ["The values with spin–orbit coupling rest on a further run, with no atom moved. All the others leave it out.", "The hull is built from a list of measured and predicted phases of these elements, in the same method. Most of those were relaxed by a learned potential and then loosely by DFT, which in a few left the potential's cell as it was.", "In our tests the cohesive energies of 22 transition metals missed by 0.4 eV per atom on average, and a compound carries its elements' errors in proportion.", "A label such as O1 counts that element's sites, in the structure's order.", "The formation energy is relative to double hcp La, hcp Hf and O₂ molecules.", "The relaxed crystal is itself among the listed phases, one from the Materials Project.", "The gap in r²SCAN is typically 20 to 30% too narrow, by our tests."], "caution": "Some of these results are doubtful; see the notes after them.", "structure": {"cell": {"a": 11.718, "b": 5.624, "c": 7.889, "beta": 110.5}, "sites": [["La", "8f", 0.1712, 0.4739, 0.3325], ["Hf", "4a", 0, 0, 0], ["O", "4e", 0, 0.1319, 0.25], ["O", "8f", 0.1367, 0.2475, 1.0347], ["O", "8f", 0.1473, 0.2409, 0.6031]], "relaxed_in": "r²SCAN", "before_relaxation": {"source": "a calculated one from the Materials Project", "space_group": "C2/c", "cell": {"a": 12.591, "b": 5.661, "c": 7.899, "beta": 113.92}, "sites": [["La", "8f", 0.1439, 0.4867, 0.2685], ["Hf", "4a", 0, 0, 0], ["O", "4e", 0, 0.157, 0.25], ["O", "8f", 0.0747, 0.3147, 0.9671], ["O", "8f", 0.1662, 0.1557, 0.6344]]}}, "values": {"formation_energy_eV_per_atom": -3.747, "energy_above_hull_meV_per_atom": 49, "cohesive_energy_eV_per_atom": 7.3, "band_gap_eV": 3.8, "gap_is_direct": false, "least_direct_gap_eV": 3.84, "density_g_per_cm3": 7.31, "volume_Å3_per_atom": 15.22, "magnetic_order": "none", "formation_energy_with_spin_orbit_eV_per_atom": -3.746, "band_gap_with_spin_orbit_eV": 3.8, "least_direct_gap_with_spin_orbit_eV": 3.83, "dimensions_of_bonding": 3, "is_polar": false, "nearest_neighbours_Å": {"Hf–O": 2.07, "La–O": 2.34}, "neighbours": {"La": "7 O at 2.34 to 2.69 Å, 1 Hf at 3.61 Å and 4 La (1 at 3.65, 1 at 3.76 and 2 at 3.83 Å) [2 more Hf at 3.79 to 3.84 Å]", "Hf": "6 O (2 at 2.07, 2 at 2.11 and 2 at 2.12 Å) [HfO₆ octahedron, angles 82 to 98°]", "O1": "2 Hf at 2.11 Å (139° apart) and 2 La at 2.69 Å", "O2": "1 Hf at 2.07 Å and 3 La (1 at 2.37, 1 at 2.58 and 1 at 2.62 Å)", "O3": "1 Hf at 2.12 Å and 3 La (1 at 2.34, 1 at 2.36 and 1 at 2.60 Å)"}, "shortest_distances_of_other_pairs_Å": {"Hf–Hf": 3.94}, "lowest_mixture_of_other_formulas": [{"formula": "La2Hf2O7", "space_group": "Fd-3m", "share_of_atoms": 0.688, "formation_energy_eV_per_atom": -3.848, "structure_is_from": "the Materials Project"}, {"formula": "La2O3", "space_group": "P-3m1", "share_of_atoms": 0.312, "formation_energy_eV_per_atom": -3.683, "structure_is_from": "the Materials Project"}], "energy_above_that_mixture_meV_per_atom": 49}, "notes_on_the_results": {"notes": ["DFT reaches this structure both by itself and after a learned potential has taken the relaxation's first steps. No distortion of lower symmetry was looked for, except any that an order of spins or orbitals brings, so the crystal may be unstable against one.", "The crystal's relaxation moved far from the starting structure.", "Through its 7 O, La shares edges with 6 La and 3 Hf, and corners with 1 La and 2 Hf. Through its 6 O, Hf shares edges with 6 La, and corners with 4 La and 2 Hf (Hf–O–Hf 139°).", "Another structure of this formula, one from the Materials Project in space group Pnma, lies 22 meV per atom below the crystal. That structure has a formation energy of −3.769 eV per atom and 15.6 Å³ per atom, and is listed with 32 atoms in its primitive cell. On its own mesh of k-points, that structure's gap is 4.4 eV in r²SCAN.", "No moments survive from a start with parallel spins.", "The band gap is indirect, from a point near k = (0.26, 0, 0.33) to Γ. The least direct gap lies at Γ. Here k is in the reciprocal axes of the conventional cell."]}, "run_times": {"relaxation_and_ground_state": ["The learned potential PET-MAD, first guess at the structure, which DFT may not use (16 atoms): 14 s on 4 vCPUs (AMD EPYC).", "r²SCAN single point, 3 runs (16 atoms): from 10 s (30 k-points) to 18 s (45 k-points, spin-polarised) on 4 vCPUs (AMD EPYC), summing to 44 s.", "r²SCAN single point (16 atoms, 200 k-points): 10 s on 16 vCPUs (AMD EPYC).", "r²SCAN relaxation (16 atoms, 45 k-points, 5 steps): 8 s on 16 vCPUs (AMD EPYC).", "r²SCAN relaxation, 2 runs (16 atoms, 30 k-points): 12 s (2 steps) and 26 s (9 steps) on 4 vCPUs (AMD EPYC).", "r²SCAN single point with band energies (16 atoms, 45 k-points, bands at 93 k-points): 13 s on 16 vCPUs (AMD EPYC).", "r²SCAN single point with band energies, 2 runs (16 atoms, 45 k-points): 16 s (bands at 20 k-points) and 18 s (bands at 22 k-points) on 4 vCPUs (AMD EPYC).", "r²SCAN+SOC single point with band energies (16 atoms, 30 k-points, bands at 13 k-points): 17 s on 16 vCPUs (AMD EPYC).", "Together these used 21 vCPU-minutes."]}}